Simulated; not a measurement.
{"formula": "HgCdTe2", "space_group": "Pmn2_1", "property": "point defect", "of": {"defect": "Li on Cd's site"}, "method": {"name": "HSE06 supercell at one k-point, with the atoms held where r²SCAN+rVV10 left them after a search in PBEsol, and corrected for its size", "program": "VASP 6.6.1, with our DFT code for the band gap and the permittivities, and pydefect 0.10.1 for the correction"}, "notes": ["Only the nearest neighbours are listed, so longer bonds may be left out.", "A shallow level's depth isn't the hybrid's own, since the model takes its mass and permittivity from the study in r²SCAN.", "The remaining notes are on the crystal's structure and ground state.", "The ground state's two gaps alone don't show whether spin–orbit coupling has inverted the bands.", "With spin–orbit coupling a gap in r²SCAN+rVV10 is usually too narrow, unless the bands are inverted, so it needn't be nearer the real one than the gap without."], "caution": "Some of these results are doubtful; see the notes after them.", "values": {"host_band_gap_eV": 0.72, "stable_charges": [0, -1], "transition_levels": [{"charges": "0/-1", "above_valence_band_eV": 0.04, "below_conduction_band_eV": 0.68, "kind": "shallow acceptor"}]}, "structure": {"cell": {"a": 4.604, "b": 7.965, "c": 7.568}, "sites": [["Hg", "2a", 0, 0.0829, 0], ["Cd", "2a", 0, 0.4177, 0.4997], ["Te", "2a", 0, 0.0841, 0.3739], ["Te", "2a", 0, 0.4173, 0.8729]], "relaxed_in": "r²SCAN+rVV10", "starting_structure": "a calculated one from the Alexandria database"}, "ground_state": {"method": "r²SCAN+rVV10", "program": "our DFT code", "energy_above_hull_meV_per_atom": 9, "magnetic_order": "none"}, "notes_on_the_results": {"notes": ["Charges from +1 to −1 were calculated, in a supercell of 48 atoms whose images lie 11.0 Å apart. There, at one mean-value k-point, away from Γ, VASP relaxed ten defect structures with PBEsol, and then, with r²SCAN+rVV10, the best at each charge that the defect held. A relaxation stops, often at its first step in the second functional, once it is predicted to gain under 4 meV more in the first or 8 meV in the second, and that gain is counted. One that runs out of steps may have up to 50 meV left. The size correction (after Kumagai and Oba) uses a static permittivity of 13.5 to 14.5 by axis, from our DFT code's perturbation theory with r²SCAN. That functional gives this crystal a direct gap of only 0.34 eV, so the permittivity is a rough one, from a coarse k-mesh that avoids the points of high symmetry.", "VASP then ran HSE06 on three of the defect's structures and on the perfect cell, with the atoms held. Those are the states that were stable in r²SCAN or might become so, and the hybrid hasn't tested any other charge. The valence-band top is the perfect cell's highest level, moved by r²SCAN's step from its k-point to the true top, and the gap of 0.7 eV is HSE06's by our DFT code. These values leave out spin–orbit coupling, which narrows the ground state's gap by 0.23 eV.", "As the Fermi level rises through the gap, the defect's charge goes from 0 to −1. (0/−1) is shallow: no deeper state of its hole was found, and a hydrogen-like model with a calculated band mass of 0.55 free-electron masses binds it by roughly 0.038 eV. No positive state was found to be stable in the gap (though the crossing (+1/−1) lies only 0.02 eV inside the valence band).", "Counting from the valence-band top, the study from r²SCAN+rVV10's energies, in the same gap, has (0/−1) shallow, about 0.038 eV from the valence-band top by a hydrogen-like model.", "At a charge of −1, it has 4 Te at 2.71 to 2.74 Å, where Cd had 4 Te at 2.82 Å.", "In HSE06 some of the charge is in a band at a charge of 0, so that state is left out.", "These further numbers aren't settled. A state at a charge of 0 isn't counted, since some of the charge is in a band. If it is counted, then by HSE06's own states, at +1, 0 and −1, (0/−1) lies 0.01 eV above the valence-band top. The energy of so spread a hole depends on the cell. At its one k-point, the perfect crystal's highest filled level lies 0.20 eV below the valence-band top, and the hole gains up to 0.08 eV by exchange with itself.", "Another form of this crystal is 5 meV per atom lower, so this one may be unstable to a distortion that this supercell can't hold.", "The remaining notes are on the crystal's structure and ground state.", "In r²SCAN+rVV10, a gap as narrow as this crystal's is often half the real one, or less."], "on_the_method": {"known_error": "Only two deep acceptors' levels were checked, which were 0.06 and 0.13 eV deeper than measured."}}, "run_times": {"this_property": ["Our DFT code, r²SCAN single point, 2 runs (8 atoms): 10 s (45 k-points) and 20 s (144 k-points) on 4 vCPUs.", "Our DFT code, r²SCAN single point with band energies (8 atoms, 90 k-points, bands at 111 k-points): 14 s on 16 vCPUs (AMD EPYC).", "Our DFT code, r²SCAN single point with band energies, 2 runs (8 atoms, 90 k-points, bands at 4 k-points): 15 to 18 s each on 4 vCPUs (AMD EPYC).", "Our DFT code, HSE06 single point (8 atoms, 54 k-points): 1.8 min on 16 vCPUs (AMD EPYC).", "Our DFT code, r²SCAN single point with band energies (8 atoms, 72 k-points, bands at 4 k-points): 15 s on 4 vCPUs (AMD EPYC).", "Our DFT code, r²SCAN DFPT permittivity and Born charges with their ground state (8 atoms, 45 k-points): 3.0 min on 16 vCPUs (AMD EPYC).", "Our DFT code, r²SCAN DFPT Γ-point phonons with their ground state (8 atoms, 45 k-points): 15 min on 16 vCPUs (AMD EPYC).", "pydefect, finite-size charge corrections, 11 runs: 2 to 3 s each on 4 vCPUs, summing to 26 s.", "Its runs, timed or not, include those on the perfect crystal, and the semilocal search for the defect's structures."]}}